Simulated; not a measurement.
{"material": "Co(0001) on B₂O₃(01−11) (trigonal boria structure)", "family": "metal films on oxides and halides", "design": {"metal": "Co(0001)", "substrate": "B2O3(01-11)"}, "interface": "Co(0001) on B₂O₃(01−11) (trigonal boria structure)", "metal_structure": "hcp", "model": "A clean film on a clean face, at 0 K. It is strained to a common cell with at least six of its atoms to a layer, and never to a smaller one or a multiple of that, even where the two lattices match, so it usually meets the face at many different sites. The work of adhesion is the work to part them, or twice the metal's surface energy if that is less. The contact angle follows from it by the Young–Dupré equation.", "method": "r²SCAN+rVV10 with PAW at 450 eV, in the DFT code. The learned potential PET-MAD searched for the face's reconstruction and the film's placing, and DFT relaxed the lowest that it found, with the ceramic's lower half held and the film's outer layers rigid. There is no dipole correction. Each material's crystal and surface energy, and an insulator's band edges, were calculated once beforehand, and aren't among this design's timed runs.", "check_against_measurements": {"summary": "The work of adhesion was compared with published wetting, mostly read at second hand (Harding 1970, Ogino 1973, Li 1992, Gladkikh 2015, and others). Nearly all is of liquid drops, whose works were divided by 0.78, the median ratio of the liquids' measured tensions to the calculated surface energies. On 46 pairs, changes were 0.73 J/m² off, against 0.84 for predicting none, but changes of substrate alone were no better than predicting none, and Fe, Co and Ni on silica came out about 1 J/m² too low. So the least change is supported only for a change of metal. A single contact angle, fitted to all pairs, does better, at 0.60. Pairs that reacted in the laboratory were left out, though some are allowed here, such as Ti on MgO. The angle was not scored, and the height and the barrier are unchecked. Three pairs that were found later, on Y₂O₃ and BaTiO₃, were missed by 0.4 to 0.6 J/m², and leave those figures nearly as they are. Only 16 of the listed crystals were compared, so the rest are unchecked, as are films of Sb, Bi and compounds.", "properties": {"work of adhesion": {"bar": "missed, with an error in a change of 0.73 J/m² where at most 0.45 was allowed, and 73% of signs right where 80% were needed", "least_change_taken_as_resolved": "0.8 J/m²"}}, "failed": {"a work of adhesion's change between two substrates": "an error in a change of 0.68 J/m², against a bar of 0.45 and 0.60 for predicting no change"}}, "known_limit": "The work to part is the strained film's, while the metal's surface energy is the unstrained one. The contact angle, the cap on the work of adhesion and any interface energy therefore mix the two, and may be biased where the strain changes the film's area by over 5%, as it does in this cell. The size of that bias wasn't calculated.", "warnings": ["The pair was screened for reactions by a potential with no spin, which can miss this metal's."], "work_of_adhesion_J_per_m2": 0.61, "work_to_part_J_per_m2": 0.61, "work_to_part_before_sides_relax_J_per_m2": 1.21, "work_to_part_by_PET_MAD_J_per_m2": 0.56, "given_back_as_sides_relax_J_per_m2": {"film": 0.03, "ceramic": 0.57}, "contact_angle_degrees": 140, "metal_surface_energy_J_per_m2": 2.55, "ceramic_surface_energy_mean_of_both_faces_J_per_m2": 0.57, "first_layer_above_highest_ceramic_atom_angstrom": 2.01, "first_layer_to_nearest_ceramic_atom": {"Co–O": {"least_angstrom": 2.0, "mean_angstrom": 2.79, "film_atoms": 7, "film_atoms_near_the_least": 2, "near_means_within_angstrom": 0.35}, "Co–B": {"least_angstrom": 2.47, "mean_angstrom": 3.01, "film_atoms": 7, "film_atoms_near_the_least": 3, "near_means_within_angstrom": 0.35}}, "in_the_top_angstrom_of_a_cell_of_the_bare_face": "4 O and 3 B", "area_angstrom2": 39.1, "film_principal_strains": [0.0473, 0.0129], "angle_as_laid_between_film_shortest_in_plane_bond_and_face_shortest_repeat_degrees": 30.8, "k_mesh": [6, 3, 1], "electron_barrier_with_HSE06_edges_eV": 3.32, "ceramic_HSE06_gap_on_its_mesh_eV": 8.53, "barrier_range_over_the_middle_atoms_eV": 0.3, "barrier_definition": "The bulk's HSE06 conduction edge, lined up on the electrostatic potential at the slab's middle atoms, less the slab's r²SCAN+rVV10 Fermi level. The range is the span of those atoms' line-ups. That span is between single sites of a thin, relaxed slab, and isn't the mean's error. In 173 test designs the innermost atoms alone moved the mean by at most about 0.25 eV.", "bulk_HSE06_and_r2SCAN_edges_seconds_on_16_CPUs": 144, "crystals": ["B₂O₃ is indexed in P3121, with a = 4.324 Å, c = 8.221 Å, as DFT relaxed it. It started from the Crystallography Open Database's entry 1510796, which PET-MAD relaxed first."], "structure_relaxed_by_PET_MAD": {"cell_angstrom": [[4.324, 0.0, 0.0], [-2.162, 9.034, 0.0], [0.0, 0.0, 27.94]], "elements": ["O", "B", "O", "O", "B", "O", "B", "O", "B", "O", "B", "O", "O", "B", "O", "O", "B", "O", "O", "B", "O", "B", "O", "B", "O", "B", "O", "O", "B", "O", "O", "B", "O", "O", "B", "O", "B", "O", "B", "O", "B", "O", "O", "B", "O", "Co", "Co", "Co", "Co", "Co", "Co", "Co", "Co", "Co", "Co", "Co", "Co", "Co", "Co", "Co", "Co", "Co", "Co", "Co", "Co", "Co", "Co", "Co", "Co", "Co", "Co", "Co", "Co"], "positions_angstrom": [[1.772, 1.654, 5.5], [2.353, 0.506, 5.929], [-0.458, 8.329, 5.776], [0.318, 3.383, 6.043], [1.212, 2.461, 6.46], [2.79, 4.724, 6.381], [-0.169, 4.572, 6.436], [3.462, 0.568, 6.755], [2.002, 5.764, 6.763], [0.629, 5.652, 6.752], [-0.722, 7.736, 6.985], [2.503, 6.954, 7.182], [1.518, 2.213, 7.79], [3.154, 0.044, 7.98], [-0.051, 8.184, 8.108], [-0.143, 3.432, 8.932], [0.929, 2.578, 8.971], [3.858, 0.453, 9.068], [2.488, 4.891, 9.532], [-0.8, 4.095, 9.93], [0.635, 6.233, 9.938], [1.998, 6.078, 9.995], [1.509, 2.162, 10.154], [-0.163, 7.297, 10.258], [-1.524, 7.131, 10.359], [3.559, 0.197, 10.385], [0.346, 8.456, 10.792], [-0.484, 3.86, 11.25], [0.957, 1.723, 11.318], [-0.097, 0.854, 11.391], [2.096, 5.078, 12.327], [3.185, 4.222, 12.384], [1.582, 2.099, 12.489], [0.399, 6.363, 13.347], [1.488, 5.547, 13.457], [-1.453, 7.772, 13.49], [-0.084, 7.61, 13.563], [-0.666, 3.764, 13.585], [2.06, 8.829, 13.813], [0.699, 8.7, 13.797], [1.279, 1.897, 13.793], [0.348, 1.008, 14.279], [1.918, 5.037, 14.664], [2.792, 3.831, 14.711], [1.92, 2.636, 14.76], [3.986, 1.165, 16.629], [6.129, -0.127, 16.728], [3.846, 3.849, 16.614], [6.119, 2.494, 16.656], [3.953, 6.451, 16.721], [6.085, 5.203, 16.594], [1.79, 7.685, 16.748], [4.662, 2.524, 18.508], [6.859, 1.257, 18.513], [4.684, 5.091, 18.527], [2.501, 3.83, 18.506], [4.643, 7.686, 18.572], [2.493, 6.356, 18.547], [4.659, -0.021, 18.549], [3.962, 1.237, 20.436], [6.124, -0.054, 20.436], [3.962, 3.818, 20.436], [6.124, 2.527, 20.436], [3.962, 6.399, 20.436], [6.124, 5.108, 20.436], [1.8, 7.69, 20.436], [4.682, 2.527, 22.44], [6.844, 1.237, 22.44], [4.682, 5.108, 22.44], [2.52, 3.818, 22.44], [4.682, 7.69, 22.44], [2.52, 6.399, 22.44], [4.682, -0.054, 22.44]]}, "structure_relaxed_by_DFT": {"cell_angstrom": [[4.324, 0.0, 0.0], [-2.162, 9.034, 0.0], [0.0, 0.0, 27.94]], "elements": ["O", "B", "O", "O", "B", "O", "B", "O", "B", "O", "B", "O", "O", "B", "O", "O", "B", "O", "O", "B", "O", "B", "O", "B", "O", "B", "O", "O", "B", "O", "O", "B", "O", "O", "B", "O", "B", "O", "B", "O", "B", "O", "O", "B", "O", "Co", "Co", "Co", "Co", "Co", "Co", "Co", "Co", "Co", "Co", "Co", "Co", "Co", "Co", "Co", "Co", "Co", "Co", "Co", "Co", "Co", "Co", "Co", "Co", "Co", "Co", "Co", "Co"], "positions_angstrom": [[1.772, 1.654, 5.5], [2.353, 0.506, 5.929], [-0.458, 8.329, 5.776], [0.318, 3.383, 6.043], [1.212, 2.461, 6.46], [2.79, 4.724, 6.381], [-0.169, 4.572, 6.436], [3.462, 0.568, 6.755], [2.002, 5.764, 6.763], [0.629, 5.652, 6.752], [-0.722, 7.736, 6.985], [2.503, 6.954, 7.182], [1.518, 2.213, 7.79], [3.154, 0.044, 7.98], [-0.051, 8.184, 8.108], [-0.143, 3.432, 8.932], [0.929, 2.578, 8.971], [3.858, 0.453, 9.068], [2.488, 4.891, 9.532], [-0.8, 4.095, 9.93], [0.635, 6.233, 9.938], [1.998, 6.078, 9.995], [1.509, 2.162, 10.154], [-0.163, 7.294, 10.272], [-1.527, 7.142, 10.334], [3.551, 0.204, 10.391], [0.341, 8.46, 10.787], [-0.502, 3.854, 11.25], [0.938, 1.75, 11.321], [-0.113, 0.872, 11.386], [2.074, 5.126, 12.246], [3.145, 4.254, 12.376], [1.552, 2.145, 12.474], [0.34, 6.43, 13.187], [1.423, 5.612, 13.358], [-1.528, 7.804, 13.46], [-0.156, 7.65, 13.502], [-0.756, 3.823, 13.6], [1.991, 8.87, 13.784], [0.626, 8.726, 13.812], [1.207, 1.947, 13.776], [0.287, 1.044, 14.226], [1.777, 5.107, 14.575], [2.613, 3.91, 14.663], [1.792, 2.717, 14.731], [4.098, 1.239, 16.729], [6.246, -0.043, 16.79], [4.053, 3.887, 16.67], [6.246, 2.557, 16.722], [4.065, 6.447, 16.793], [6.23, 5.195, 16.656], [1.907, 7.72, 16.811], [4.74, 2.569, 18.592], [6.905, 1.295, 18.631], [4.759, 5.128, 18.603], [2.58, 3.865, 18.617], [4.732, 7.722, 18.67], [2.572, 6.41, 18.647], [4.734, -0.008, 18.65], [4.07, 1.259, 20.648], [6.232, -0.031, 20.648], [4.07, 3.84, 20.648], [6.232, 2.55, 20.648], [4.07, 6.422, 20.648], [6.232, 5.131, 20.648], [1.908, 7.712, 20.648], [4.79, 2.55, 22.652], [6.952, 1.259, 22.652], [4.79, 5.131, 22.652], [2.628, 3.84, 22.652], [4.79, 7.712, 22.652], [2.628, 6.422, 22.652], [4.79, -0.031, 22.652]]}, "run_times": ["search of a film's placings with PET-MAD (73 atoms): 53 s on 16 vCPUs (AMD EPYC).", "r²SCAN+rVV10 relaxation of a slab, 5 runs (28 to 73 atoms): 60 to 1,099 s each on 16 vCPUs (AMD EPYC, Intel Xeon).", "r²SCAN+rVV10 levels of a slab (73 atoms): 118 s on 16 vCPUs (AMD EPYC)."]}